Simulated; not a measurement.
{"formula": "Mg4Ir7As6", "space_group": "Im-3m", "property": "Raman spectrum", "method": {"name": "harmonic modes at Γ, from force constants by perturbation theory in r²SCAN", "program": "The DFT code, with our own scripts for the modes and their symmetries", "known_error": "In our tests on 8 metals, half of 23 measured Raman lines were met within 2.1%, but three were 13 to 15% off."}, "notes": ["Only a few kinds of bond are examined in naming a mode's motion, so it may also stretch others.", "The lines' areas aren't calculated.", "The k-points can move a metal's low modes far: in our tests a denser mesh raised one by half in one metal, and made a large imaginary one real in another.", "The values leave out spin–orbit coupling."], "caution": "Some of these results are doubtful; see the notes after them.", "structure": {"cell": {"a": 8.116}, "sites": [["Mg", "8c", 0.25, 0.25, 0.25], ["Ir", "2a", 0, 0, 0], ["Ir", "12d", 0.25, 0, 0.5], ["As", "12e", 0.3145, 0, 0]], "relaxed_in": "r²SCAN", "starting_structure": "a measured one from the Crystallography Open Database"}, "values": {"lines_allowed_by_symmetry": 5, "strongest_line_cm-1": null, "strongest_line_percent_of_area": null, "strongest_line_efficiency_1e-9_per_cm_per_sr": null, "total_efficiency_1e-9_per_cm_per_sr": null, "lines": [{"frequency_cm-1": 120, "symmetry": "T2g", "kinetic_energy_and_motion": "Ir 91%"}, {"frequency_cm-1": 165, "symmetry": "Eg", "kinetic_energy_and_motion": "Ir 82%, As 18%"}, {"frequency_cm-1": 190, "symmetry": "T2g", "kinetic_energy_and_motion": "As 91%; stretches Ir–As"}, {"frequency_cm-1": 266, "symmetry": "Eg", "kinetic_energy_and_motion": "As 82%, Ir 18%; stretches Ir–As"}, {"frequency_cm-1": 282, "symmetry": "A1g", "kinetic_energy_and_motion": "As 100%; stretches Ir–As"}], "optical_modes_by_where_symmetry_allows_them": {"Raman": "A1g + 2Eg + 2T2g", "infrared": "6T1u", "neither Raman nor infrared": "A2g + A2u + Eu + 2T1g + 3T2u"}}, "ground_state": {"method": "r²SCAN", "program": "dft", "energy_above_hull_meV_per_atom": 6, "magnetic_order": "none"}, "notes_on_the_results": {"notes": ["In r²SCAN the crystal has no gap, so any laser would be in resonance.", "A separate calculation of its harmonic spectrum, by frozen waves, found no imaginary mode at its own wavevectors."]}, "run_times": {"this_property": ["r²SCAN DFPT Γ-point phonons with their ground state (17 atoms, 7×7×7 k-mesh): 37 min on 16 vCPUs (AMD EPYC)."]}}